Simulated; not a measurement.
{"formula": "Hf2ON2", "space_group": "P1", "property": "point defect", "of": {"defect": "O on N's site", "site": ["N", "1a", 0.9758, 0.2032, 0.9232]}, "method": {"name": "HSE06 supercell at one k-point, with the atoms held where r²SCAN left them after a search in PBEsol, and corrected for its size", "program": "VASP 6.6.1, with our DFT code for the band gap and the permittivities, and pydefect 0.10.1 for the correction"}, "notes": ["Charges from +1 to −1 were calculated, in a supercell of 80 atoms whose images lie 10.0 Å apart. There, at one mean-value k-point, away from Γ, VASP relaxed 13 defect structures with PBEsol, and then, with r²SCAN, the best at each charge that the defect held. A relaxation stops, often at its first step in the second functional, once it is predicted to gain under 4 meV more in the first or 8 meV in the second, and that gain is counted. One that runs out of steps may have up to 50 meV left. The size correction (after Kumagai and Oba) uses a static permittivity of 23 to 25 by axis. Of three sites it is on the one that is lowest at a charge of +1, by 0.08 and 0.17 eV in PBEsol. Its other charges were started only there, and on another site its levels may differ. Of the 16 sites that N has, only three were calculated.", "Only the nearest neighbours are listed, so longer bonds may be left out.", "The remaining notes are on the crystal's structure and ground state.", "The gap in r²SCAN is typically 20 to 30% too narrow, by our tests."], "caution": "Some of these results are doubtful; see the notes after them.", "structure": {"cell": {"a": 8.689, "b": 8.705, "c": 8.704, "alpha": 109.6, "beta": 109.45, "gamma": 109.24}, "sites": [["Hf", "1a", 0, 0, 0], ["Hf", "1a", 0.0036, 0.509, 0.5024], ["Hf", "1a", 0.0485, 0.2622, 0.7332], ["Hf", "1a", 0.2193, 0.4714, 0.1884], ["Hf", "1a", 0.2426, 0.21, 0.4716], ["Hf", "1a", 0.2614, 0.7278, 0.9696], ["Hf", "1a", 0.2842, 0.9717, 0.7633], ["Hf", "1a", 0.4716, 0.1842, 0.2251], ["Hf", "1a", 0.4976, 0.427, 0.9391], ["Hf", "1a", 0.5028, 0.9376, 0.4332], ["Hf", "1a", 0.5329, 0.755, 0.7152], ["Hf", "1a", 0.7135, 0.4679, 0.6879], ["Hf", "1a", 0.7543, 0.712, 0.4826], ["Hf", "1a", 0.7638, 0.2411, 0.983], ["Hf", "1a", 0.7929, 0.9817, 0.2628], ["Hf", "1a", 0.966, 0.6921, 0.2267], ["O", "1a", 0.2181, 0.737, 0.2147], ["O", "1a", 0.2675, 0.2728, 0.2509], ["O", "1a", 0.4764, 0.4942, 0.7071], ["O", "1a", 0.5198, 0.995, 0.7045], ["O", "1a", 0.7063, 0.6915, 0.2039], ["O", "1a", 0.7351, 0.9845, 0.0087], ["O", "1a", 0.7841, 0.9939, 0.5165], ["O", "1a", 0.9798, 0.4867, 0.7519], ["N", "1a", 0.0088, 0.2545, 0.4631], ["N", "1a", 0.023, 0.7732, 0.5079], ["N", "1a", 0.0232, 0.9498, 0.2317], ["N", "1a", 0.2067, 0.9504, 0.9643], ["N", "1a", 0.2442, 0.1803, 0.7019], ["N", "1a", 0.2885, 0.71, 0.7361], ["N", "1a", 0.2988, 0.4987, 0.9874], ["N", "1a", 0.4777, 0.6789, 0.4401], ["N", "1a", 0.4879, 0.1847, 0.4888], ["N", "1a", 0.5248, 0.9567, 0.2013], ["N", "1a", 0.5279, 0.2348, 0.0209], ["N", "1a", 0.7202, 0.4496, 0.4306], ["N", "1a", 0.7634, 0.4649, 0.9413], ["N", "1a", 0.7921, 0.7531, 0.7483], ["N", "1a", 0.9758, 0.2032, 0.9232], ["N", "1a", 0.9959, 0.4529, 0.2464]], "relaxed_in": "r²SCAN", "starting_structure": "a calculated one from the Materials Project"}, "values": {"host_band_gap_eV": 3.17, "stable_charges": [1, 0], "further_charges_may_be_stable": true, "transition_levels": [{"charges": "+1/0", "above_valence_band_eV": 3.15, "below_conduction_band_eV": 0.01, "kind": "shallow donor"}]}, "ground_state": {"method": "r²SCAN", "program": "our DFT code", "energy_above_hull_meV_per_atom": 0, "magnetic_order": "none"}, "notes_on_the_results": {"notes": ["VASP then ran HSE06 on two of the defect's structures and on the perfect cell, with the atoms held. Those are the states that were stable in r²SCAN or might become so, and the hybrid hasn't tested any other charge. The valence-band top is the perfect cell's highest level, moved by r²SCAN's step from its k-point to the true top, and the gap of 3.2 eV is HSE06's by our DFT code. These values leave out spin–orbit coupling, which hardly changes the ground state's gap.", "The study in r²SCAN has these doubts. At a charge of −1, but for the move of the conduction-band bottom to HSE06's, electrons are bound hardly more deeply than in the perfect crystal, if at all, and may lie on the host. So that charge isn't counted. Whether a charge more negative than +1 is stable isn't known, since that turns on an energy that this method can't give. The hybrid ran only on its structures, so a level beside a charge of −1 isn't settled here either.", "As the Fermi level rises through the gap, the defect's charge goes from +1 to 0. (+1/0) is shallow: no deeper state of its electron was found, and a hydrogen-like model with a calculated band mass of 0.65 free-electron masses binds it by roughly 0.015 eV. No negative state was found to be stable in the gap (though the crossing (+1/−1) lies only 0.01 eV inside the conduction band).", "Counting from the valence-band top, the study from r²SCAN's energies, in the same gap, has (+1/−1) at 3.12 eV. Not all of that study's levels are settled.", "At a charge of +1, it has 4 Hf at 2.16 to 2.34 Å, where N had 4 Hf at 2.11 to 2.27 Å.", "At a charge of −1 the extra electrons spread widely from each of the search's usual starting structures that settled in PBEsol, whose conduction band lies too low. So four distorted starting structures were relaxed again at a k-point where that band lies 0.54 eV higher. The lowest structure that kept those electrons localised was relaxed in r²SCAN at the usual k-point, and kept them there too.", "A shallow level's depth isn't the hybrid's own, since the model takes its mass and permittivity from the study in r²SCAN. HSE06 often makes so wide a gap too narrow, by a few tenths of an eV or, in the widest, by over 2 eV, so levels may lie further from one edge or both than is given, and one just inside the true gap may be missed.", "Another form of this crystal is 2 meV per atom lower, so this one may be unstable to a distortion that this supercell can't hold."], "on_the_method": {"known_error": "This sort of defect wasn't checked systematically, but donors' levels deeper than 0.1 eV were 0.3 eV from measured ones on average, and anion vacancies' 0.5 eV."}}, "run_times": {"this_property": ["Our DFT code, r²SCAN single point (40 atoms, 3×3×3 k-mesh): 23 s on 16 vCPUs (AMD EPYC).", "Our DFT code, HSE06 single point with band energies (40 atoms, 3×3×3 k-mesh, bands at 1 k-point): 13 min on 32 vCPUs (Intel Xeon).", "Our DFT code, r²SCAN single point with band energies (40 atoms, 48 k-points, bands at 4 k-points): 51 s on 16 vCPUs (AMD EPYC).", "Our DFT code, r²SCAN DFPT Γ-point phonons, permittivity and Born charges with their ground state (40 atoms, 3×3×3 k-mesh, further k-points of its own for the field's response): 11 min on 16 vCPUs (AMD EPYC).", "pydefect, finite-size charge corrections, 15 runs: 2 to 3 s each on 4 vCPUs, summing to 35 s.", "Its runs, timed or not, include those on the perfect crystal, and the semilocal search for the defect's structures."]}}